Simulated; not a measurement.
{"formula": "Ba2Cu(OH)6", "space_group": "P2_1/c", "property": "band gap and magnetic moments under pressure", "method": {"name": "r²SCAN, from cells of slightly less and more volume with the shape and atoms relaxed, at 0 K", "program": "dft", "known_error": "In our tests of r²SCAN on nine mostly stiff crystals without moments, the gap's dE/d ln V was on average 1.0 eV from the measured one and its dE/dP 7 meV per GPa, though a soft crystal's error per GPa can be many times that, and those tests say nothing of a magnet's slopes."}, "notes": ["The remaining notes are on the crystal's structure and ground state.", "r²SCAN can choose the wrong magnetic order, or give one to a crystal that really has none."], "caution": "Some of these results are doubtful; see the notes after them.", "values": {"gap_slope_with_pressure_meV_per_GPa": 1.6, "gap_slope_with_log_volume_eV": -0.08, "least_direct_gap_slope_with_log_volume_eV": -0.1, "log_moment_slope_with_log_volume": 0.07, "hydrostatic_bulk_modulus_GPa": 50.6}, "structure": {"cell": {"a": 6.011, "b": 6.504, "c": 10.038, "beta": 124.08}, "sites": [["Ba", "4e", 0.2858, 0.0693, 0.7485], ["Cu", "2a", 0, 0, 0], ["O", "4e", 0.1389, 0.0266, 0.2279], ["O", "4e", 0.1905, 0.7383, 0.0388], ["O", "4e", 0.451, 0.2492, 0.0602], ["H", "4e", 0.2703, 0.5811, 0.7921], ["H", "4e", 0.2789, 0.7372, 0.9814], ["H", "4e", 0.3455, 0.1488, 0.4782]], "relaxed_in": "r²SCAN", "starting_structure": "a measured one from the Crystallography Open Database"}, "ground_state": {"method": "r²SCAN", "program": "dft", "energy_above_hull_meV_per_atom": 0, "band_gap_eV": 1.94, "magnetic_order": "antiferromagnetic", "kind_of_order_is_decided_in_this_method": false}, "notes_on_the_results": {"notes": ["With 2% less and more volume (steps of 0.02 in ln V), and the shape and atoms relaxed, in the same magnetic order, the pressure changes by +1.06 and −0.96 GPa, which is a bulk modulus of 50.6 GPa. Each 1% of volume changes a by 0.43%, b by 0.25% and c by 0.28%, and the angles too.", "The r²SCAN gap changes by +2 meV when squeezed and by −2 meV when stretched, so dE/d ln V is −0.08 eV and dE/dP is 1.6 meV per GPa.", "The least direct gap changes by +2 meV when squeezed and by −2 meV when stretched, so its dE/d ln V is −0.10 eV and its dE/dP is 2.0 meV per GPa.", "The integral of the spin density's size, which is 0.08 μB per atom, changes by −0.15% when squeezed and by +0.14% when stretched, so d ln m/d ln V is 0.07.", "A slope of under 1 eV in the volume is within the method's error, so even its sign is unsure.", "The remaining notes are on the crystal's structure and ground state.", "The magnetic order is undecided, since the lowest states are too close to rank with confidence.", "The gap depends on the order: in r²SCAN and on the same k-points, another state, with a net moment of 1.0 μB per formula unit, has a gap that is 0.12 eV narrower.", "Without a U, the gap in r²SCAN of a compound with moments on an open d shell can be several times too narrow."]}, "run_times": {"this_property": ["r²SCAN relaxation in a fixed cell, 9 runs (30 atoms, 120 k-points, spin-polarised): from 41 s (2 steps) to 78 s (4 steps) on 16 vCPUs (AMD EPYC), summing to 8.3 min.", "r²SCAN single point with band energies, 3 runs (30 atoms, 120 k-points, bands at 69 k-points, spin-polarised): 34 to 40 s each on 16 vCPUs (AMD EPYC), summing to 1.9 min.", "Together these used 2.7 vCPU-hours."]}}